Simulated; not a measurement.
{"formula": "SrAuIn2", "space_group": "P2_1/m", "property": "relaxed structure and formation energy", "method": {"name": "r²SCAN", "program": "dft", "known_error": "On alloys and other crystals with few anions or none in our tests, it missed measured formation enthalpies by 0.05 eV per atom and volumes by 1.5% on average. Its competing phases and elements may have used any of our builds. Put on one zero, their energies agreed within 0.13 meV per atom in nine of ten, but about one magnetic run in fifty ended in another state."}, "notes": ["A learned potential took the relaxation's first steps, and DFT finished it. No distortion of lower symmetry was looked for, except any that an order of spins or orbitals brings, so the crystal may be unstable against one.", "The values with spin–orbit coupling rest on a further run, with no atom moved. All the others leave it out.", "The hull is built from a list of measured and predicted phases of these elements, in the same method. Most of those were relaxed by a learned potential and then loosely by DFT, which in a few left the potential's cell as it was.", "In our tests the cohesive energies of 22 transition metals missed by 0.4 eV per atom on average, and a compound carries its elements' errors in proportion.", "The states at the Fermi level are averaged over about 0.1 eV.", "A label such as In1 counts that element's sites, in the structure's order.", "The formation energy is relative to fcc Sr (ferromagnetic in r²SCAN, unlike the real metal; the moments lower that metal by about 8 meV per Sr atom), fcc Au and tetragonal In."], "values": {"formation_energy_eV_per_atom": -0.565, "energy_above_hull_meV_per_atom": 77, "cohesive_energy_eV_per_atom": 3.07, "band_gap_eV": 0.0, "states_at_fermi_level_per_eV_per_atom": 0.38, "unenhanced_sommerfeld_coefficient_mJ_per_K2_per_mol_of_atoms": 0.91, "density_g_per_cm3": 7.73, "volume_Å3_per_atom": 27.62, "magnetic_order": "none", "formation_energy_with_spin_orbit_eV_per_atom": -0.572, "band_gap_with_spin_orbit_eV": 0.0, "states_at_fermi_level_with_spin_orbit_per_eV_per_atom": 0.39, "dimensions_of_bonding": 3, "is_polar": false, "nearest_neighbours_Å": {"Au–In": 2.72, "Sr–Au": 3.22}, "neighbours": {"Sr": "3 Au (2 at 3.22 and 1 at 3.44 Å), 9 In at 3.51 to 3.78 Å and 2 Sr at 4.10 Å", "Au": "5 In at 2.72 to 2.95 Å and 3 Sr (2 at 3.22 and 1 at 3.44 Å)", "In1": "1 Au at 2.83 Å, 3 In (2 at 2.92 and 1 at 3.20 Å) and 6 Sr at 3.59 to 3.78 Å", "In2": "4 Au (1 at 2.72, 1 at 2.75 and 2 at 2.95 Å), 3 In (2 at 3.16 and 1 at 3.20 Å) and 3 Sr (2 at 3.51 and 1 at 3.71 Å)"}, "shortest_distances_of_other_pairs_Å": {"Au–Au": 3.52}, "lowest_mixture_of_other_formulas": [{"formula": "Sr2Au3In4", "space_group": "P-62m", "share_of_atoms": 0.75, "formation_energy_eV_per_atom": -0.649, "structure_is_from": "the Materials Project"}, {"formula": "SrIn2", "space_group": "P6_3/mmc", "share_of_atoms": 0.25, "formation_energy_eV_per_atom": -0.621, "structure_is_from": "the Materials Project"}], "energy_above_that_mixture_meV_per_atom": 77}, "structure": {"cell": {"a": 5.405, "b": 4.916, "c": 8.364, "beta": 96.2}, "sites": [["Sr", "2e", 0.0232, 0.25, 0.197], ["Au", "2e", 0.1837, 0.25, 0.6064], ["In", "2e", 0.486, 0.25, 0.9052], ["In", "2e", 0.6728, 0.25, 0.5551]], "relaxed_in": "r²SCAN", "before_relaxation": {"source": "a calculated one from the Alexandria database", "space_group": "P2_1/m", "cell": {"a": 5.437, "b": 4.974, "c": 8.427, "beta": 95.71}, "sites": [["Sr", "2e", 0.0259, 0.25, 0.1956], ["Au", "2e", 0.1879, 0.25, 0.6105], ["In", "2e", 0.4937, 0.25, 0.9049], ["In", "2e", 0.6775, 0.25, 0.5527]]}}, "notes_on_the_results": {"notes": ["Another structure of this formula, one built by analogy with a form of CaAuIn₂, in space group Cmcm, lies 71 meV per atom below the crystal. That structure has a formation energy of −0.636 eV per atom and 25.6 Å³ per atom, and is listed with 8 atoms in its primitive cell. On its own mesh of k-points, that structure's gap is zero in r²SCAN.", "No moments survive from a start with parallel spins."]}, "run_times": {"relaxation_and_ground_state": ["The learned potential PET-MAD, first guess at the structure, which DFT may not use (8 atoms): 8 s on 4 vCPUs (AMD EPYC).", "r²SCAN single point, 3 runs (8 atoms): from 11 s (150 k-points, light settings) to 17 s (150 k-points, spin-polarised, light settings) on 4 vCPUs (Intel Xeon), summing to 41 s.", "r²SCAN single point (8 atoms, 400 k-points): 14 s on 16 vCPUs (Intel Xeon).", "r²SCAN relaxation, 2 runs (8 atoms): 13 s (168 k-points, 6 steps) and 32 s (400 k-points, 5 steps) on 16 vCPUs (Intel Xeon).", "r²SCAN single point with band energies (8 atoms, 192 k-points, bands at 304 k-points): 14 s on 16 vCPUs (AMD EPYC).", "r²SCAN single point with density of states (8 atoms, 90 k-points, 720-point k-mesh for the density of states): 9 s on 16 vCPUs (Intel Xeon).", "r²SCAN+SOC single point with density of states (8 atoms, 90 k-points, 720-point k-mesh for the density of states): 38 s on 16 vCPUs (Intel Xeon).", "Together these used 35 vCPU-minutes."]}}